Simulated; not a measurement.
{"formula": "LaNpN3", "space_group": "Imma", "property": "Mössbauer parameters", "of": {"nucleus": "237Np"}, "method": {"name": "r²SCAN", "program": "dft", "known_error": "In our tests its isomer shifts missed 6 measured ones by 6 mm/s on average, of a range of 92."}, "notes": ["The parameters are for atoms at rest. They are calculated with harder PAW data than usual. Velocities are for the γ ray of 59.54 keV. The coupling is eQVzz, for the ground level's tabulated quadrupole moment Q of +3886 mb (Stone, IAEA, INDC(NDS)-0833, 2021).", "The isomer shift is against NpAl₂, from the density at the nucleus by a straight line that is fitted to the measured shifts of 6 sites. So few sites, of which only one is in a metal, make the known error itself unsure. The one of Np(VI) was missed by 16 mm/s when it was left out of the fit. We haven't compared this nucleus's calculated couplings with measured ones.", "Spin–orbit coupling is left out, which can move the gradients at and beside Np. In our tests it moved some heavy elements' by next to nothing, and Bi's in Bi₂Se₃ by over half.", "The gradients are those of the magnetic state, whose order, uneven filling of the orbitals or slight distortion can give a site a gradient or an asymmetry that the structure's symmetry forbids.", "The remaining notes are on the crystal's structure and ground state.", "A partly filled 5f shell has several states in r²SCAN, and a calculation can end in one that is up to 0.1 eV per atom above the lowest, with another gap and another ranking of the magnetic orders.", "The ground state's moments on neptunium are the spins alone, without the orbital moments that spin–orbit coupling brings. The real moments on neptunium, and their order, may be quite different, or they may vanish.", "r²SCAN puts the filled 5f levels of neptunium too high and the empty ones too low, so the real gap may be much wider than r²SCAN's.", "With spin–orbit coupling a gap in r²SCAN is usually too narrow, so it needn't be nearer the real one than the gap without.", "r²SCAN can choose the wrong magnetic order, or give one to a crystal that really has none."], "caution": "The crystal's structure or ground state is in some doubt; see the notes after the results.", "structure": {"cell": {"a": 5.905, "b": 8.388, "c": 5.991}, "sites": [["La", "4e", 0, 0.25, 0.4898], ["Np", "4a", 0, 0, 0], ["N", "4e", 0, 0.25, 0.9077], ["N", "8g", 0.25, 0.0516, 0.25]], "relaxed_in": "r²SCAN", "starting_structure": "a calculated one, made by putting other elements into a structure from the Materials Project or the Crystallography Open Database and relaxing it with the learned potential PET-OMat"}, "values": {"sites": {"Np": {"isomer_shift_mm_per_s": -54, "quadrupole_coupling_mm_per_s": null}}}, "ground_state": {"method": "r²SCAN", "program": "dft", "energy_above_hull_meV_per_atom": 8, "magnetic_order": "antiferromagnetic"}, "notes_on_the_results": {"notes": ["At Np the calculation gives a quadrupole coupling eQVzz of −24.99 mm/s, from Vzz = −12.8 at 48° to its shortest bond (to N) and η = 0.66, with Vzz in 10²¹ V/m².", "No quadrupole coupling is given as a value, since the f shell may be partly filled, and this calculation can't be relied on for which of its orbitals are filled.", "No hyperfine field is given, since at Np it usually comes mostly from the 5f electrons' orbital moment, which needs spin–orbit coupling.", "The remaining notes are on the crystal's structure and ground state.", "The crystal lies 8 meV per atom above another structure of this formula, one built by analogy with a form of LaUN₃, in space group Pnma."]}, "run_times": {"this_property": ["r²SCAN single point with electric field gradients (10 atoms, 300 k-points, spin-polarised, 800 eV cutoff): 89 s on 16 vCPUs (Intel Xeon)."]}}